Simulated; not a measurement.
{"formula": "MgZnGeO4", "space_group": "Imma", "property": "effective masses", "method": {"name": "r²SCAN without spin–orbit coupling or phonons, as the bare bands' conductivity masses, averaged over each edge's carriers at 300 K", "program": "The DFT code and BoltzTraP2 26.3.1", "known_error": "In our tests against HSE06 with spin–orbit coupling, r²SCAN's mean masses were 8% off for the electrons of 12 semiconductors and 13% off for the holes of nine, which were mostly too light."}, "notes": ["A carrier's mass is the harmonic mean over directions.", "The distance to the next band is the least at one k-point, among the states within 0.1 eV of the edge.", "The remaining notes are on the crystal's structure and ground state.", "The gap in r²SCAN is typically 20 to 30% too narrow, by our tests."], "caution": "The crystal's structure or ground state is in some doubt; see the notes after the results.", "values": {"electron_mass_mₑ": 0.31, "electron_masses_by_direction_mₑ": {"along b": 0.29, "along c": 0.3, "along a": 0.32}, "electron_density_of_states_mass_mₑ": 0.3, "effective_density_of_conduction_states_at_300_K_per_cm3": 4.1e+18, "conduction_bottom_at": "Γ", "distance_to_the_next_conduction_band_eV": 1.7, "hole_mass_mₑ": 2.1, "hole_masses_by_direction_mₑ": {"along a": 0.95, "along b": 4.2, "along c": 6.0}, "hole_density_of_states_mass_mₑ": 6.6, "effective_density_of_valence_states_at_300_K_per_cm3": 4.2e+20, "valence_top_at": "Γ", "distance_to_the_next_valence_band_eV": 0.0}, "structure": {"cell": {"a": 5.835, "b": 5.892, "c": 8.286}, "sites": [["Mg", "4a", 0, 0, 0], ["Zn", "4c", 0.25, 0.25, 0.25], ["Ge", "4e", 0, 0.25, 0.6244], ["O", "8h", 0, 0.0044, 0.7501], ["O", "8i", 0.2493, 0.25, 0.998]], "relaxed_in": "r²SCAN", "starting_structure": "a calculated one from the Alexandria database"}, "ground_state": {"method": "r²SCAN", "program": "dft", "energy_above_hull_meV_per_atom": 33, "magnetic_order": "none"}, "notes_on_the_results": {"notes": ["Two bands meet at the valence top, to within 5 meV.", "The remaining notes are on the crystal's structure and ground state.", "The crystal lies 33 meV per atom above another structure of this formula, one from OQMD in space group P4_122."]}, "run_times": {"this_property": ["r²SCAN single point with band energies (14 atoms, 4×4×4 k-mesh, bands at 64 k-points): 11 s on 4 vCPUs (AMD EPYC).", "r²SCAN single point with band energies, 5 runs (14 atoms, 4×4×4 k-mesh): from 6 s (bands at 172 k-points) to 11 s (bands at 320 k-points) on 16 vCPUs (AMD EPYC), summing to 40 s.", "BoltzTraP2, band interpolation and Boltzmann transport (14 atoms, 5 bands, 748 irreducible k-points): 30 s on 4 vCPUs (Intel Xeon).", "Together these used 13 vCPU-minutes."]}}